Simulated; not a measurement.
{"formula": "UTiNb2O10", "space_group": "Fddd", "property": "phonon spectrum", "method": {"name": "harmonic phonons by finite displacements in r²SCAN", "program": "The DFT code for the forces and phonopy 4.13 for the interpolation, with our own scripts for the force constants and sums", "known_error": "In our tests of r²SCAN on insulators without moments, the highest optical frequency at Γ, without any longitudinal shift, was typically 1.3% from the measured one (91 crystals) and the entropy at 298 K 1.2% (62), with nine in ten within about 6 and 4%, but one soft polar mode was 30% too low."}, "notes": ["The force constants are from frozen waves at 5 distinct wavevectors, on a superlattice that is at least 14 Å across.", "The LO–TO splitting is from Born charges and ε∞ found by perturbation theory with r²SCAN.", "The optical frequencies at Γ are without the shift of the longitudinal modes.", "The sums over the modes are given whether or not the crystal survives to each temperature, and leave out anharmonicity and thermal expansion.", "An instability between the calculated wavevectors could be missed, as could a weak one to a uniform strain.", "The Debye temperature is that of a Debye spectrum with the same mean frequency, and can lie far from the usual one, which rests on the sound waves.", "The dispersion's lines are in the reciprocal axes of the conventional cell, and run from Γ up to the wave that doubles the primitive cell. A point with * is interpolated, which is least sure for the lowest branches, and can make a real mode imaginary. At ζ = 0 the longitudinal modes have their shift for that direction.", "Wavevectors q are in the reciprocal axes of the conventional cell. After ≡ comes the shortest equivalent one.", "The vibrations are calculated without spin–orbit coupling, which can shift them with such heavy atoms.", "The remaining notes are on the crystal's structure and ground state.", "Where empty 5f levels set the gap, that in r²SCAN can be far narrower than a hybrid functional's, and we haven't tested it against measurement.", "With spin–orbit coupling a gap in r²SCAN is usually too narrow, so it needn't be nearer the real one than the gap without."], "structure": {"origin_choice": 2, "cell": {"a": 7.239, "b": 12.479, "c": 16.902}, "sites": [["U", "8a", 0.125, 0.125, 0.125], ["Ti", "8b", 0.125, 0.125, 0.625], ["Nb", "16g", 0.125, 0.125, 0.4029], ["O", "16f", 0.125, 0.3289, 0.125], ["O", "16g", 0.125, 0.125, 0.0197], ["O", "16g", 0.125, 0.125, 0.5085], ["O", "32h", 0.0746, 0.2735, 0.8744]], "relaxed_in": "r²SCAN", "starting_structure": "a calculated one from the Materials Project"}, "values": {"has_imaginary_modes": false, "highest_frequency_cm-1": 1014, "optical_frequencies_at_gamma_cm-1": [50, 58, 62, 67, 79, 89, 95, 95, 100, 102, 111, 117, 118, 124, 147, 152, 182, 184, 186, 186, 189, 194, 195, 198, 202, 210, 214, 219, 236, 243, 243, 245, 245, 249, 255, 262, 264, 277, 280, 284, 286, 288, 297, 297, 298, 300, 316, 318, 335, 357, 366, 372, 376, 381, 382, 407, 409, 439, 455, 511, 521, 522, 526, 577, 581, 607, 612, 667, 669, 708, 750, 763, 820, 828, 863, 890, 911, 938, 941, 956, 985], "highest_longitudinal_frequency_at_gamma_cm-1": 1014, "frequencies_at_zone_boundary_cm-1": {"q = (1, 0, 0) ≡ (0, 1, 1)": [39, 39, 66, 66, 87, 87, 91, 91, 111, 111, 122, 122, 126, 126, 148, 148, 159, 159, 190, 190, 192, 192, 204, 204, 208, 208, 226, 226, 230, 230, 234, 234, 244, 244, 245, 245, 256, 256, 280, 280, 288, 288, 291, 291, 305, 305, 314, 314, 315, 315, 337, 337, 352, 352, 376, 376, 382, 382, 403, 403, 457, 457, 520, 520, 522, 522, 632, 632, 669, 669, 672, 672, 688, 688, 828, 828, 866, 866, 906, 906, 935, 935, 977, 977], "q = (0, 0, 1)": [42, 42, 44, 44, 60, 60, 63, 63, 91, 91, 100, 100, 112, 112, 114, 114, 142, 142, 164, 164, 178, 178, 189, 189, 192, 192, 208, 208, 223, 223, 229, 229, 243, 243, 246, 246, 253, 253, 260, 260, 267, 267, 278, 278, 298, 298, 300, 300, 337, 337, 343, 343, 365, 365, 375, 375, 395, 395, 408, 408, 448, 448, 519, 519, 524, 524, 579, 579, 611, 611, 668, 668, 731, 731, 823, 823, 872, 872, 895, 895, 949, 949, 1007, 1007], "q = (1/2, 1/2, 1/2)": [52, 54, 70, 73, 76, 87, 89, 89, 91, 101, 105, 129, 131, 134, 146, 156, 156, 170, 178, 185, 186, 190, 193, 202, 207, 213, 214, 223, 228, 231, 234, 235, 241, 246, 247, 251, 259, 260, 262, 273, 277, 278, 286, 291, 295, 303, 307, 316, 322, 324, 329, 344, 348, 359, 369, 377, 381, 385, 404, 406, 442, 454, 491, 496, 538, 558, 621, 635, 648, 648, 652, 682, 740, 750, 823, 826, 829, 883, 908, 910, 930, 933, 970, 972], "q = (0, 1, 0)": [58, 58, 66, 66, 73, 73, 90, 90, 102, 102, 128, 128, 140, 140, 146, 146, 157, 157, 173, 173, 191, 191, 198, 198, 216, 216, 229, 229, 230, 230, 234, 234, 239, 239, 250, 250, 258, 258, 276, 276, 282, 282, 300, 300, 305, 305, 310, 310, 328, 328, 337, 337, 360, 360, 361, 361, 387, 387, 402, 402, 453, 453, 521, 521, 522, 522, 632, 632, 643, 643, 669, 669, 758, 758, 818, 818, 834, 834, 901, 901, 948, 948, 968, 968]}, "dispersion_cm-1": {"(ζ, 0, 0)": {"ζ = 0": [0, 0, 0, 50, 58, 62, 67, 79, 90, 95, 95, 100, 102, 117, 118, 120, 124, 147, 154, 182, 184, 186, 187, 190, 195, 198, 202, 210, 214, 219, 236, 239, 243, 245, 245, 249, 255, 262, 264, 270, 280, 284, 286, 288, 297, 297, 299, 300, 305, 316, 318, 335, 357, 365, 372, 376, 381, 382, 407, 439, 455, 511, 521, 522, 526, 536, 577, 607, 612, 650, 669, 708, 750, 763, 805, 820, 828, 863, 890, 911, 938, 941, 956, 985], "ζ = 1/2*": [50, 53, 64, 74, 74, 77, 79, 89, 103, 113, 135, 135, 136, 140, 152, 157, 160, 172, 176, 177, 183, 186, 190, 191, 198, 207, 211, 225, 226, 234, 236, 240, 242, 249, 249, 257, 260, 263, 271, 276, 281, 283, 287, 291, 293, 300, 303, 314, 320, 324, 329, 335, 338, 357, 359, 359, 391, 392, 427, 427, 428, 449, 492, 493, 523, 562, 634, 636, 638, 649, 651, 702, 736, 746, 822, 827, 836, 883, 892, 905, 937, 938, 964, 973], "ζ = 1": [39, 39, 66, 66, 87, 87, 91, 91, 111, 111, 122, 122, 126, 126, 148, 148, 159, 159, 190, 190, 192, 192, 204, 204, 208, 208, 226, 226, 230, 230, 234, 234, 244, 244, 245, 245, 256, 256, 280, 280, 288, 288, 291, 291, 305, 305, 314, 314, 315, 315, 337, 337, 352, 352, 376, 376, 382, 382, 403, 403, 457, 457, 520, 520, 522, 522, 632, 632, 669, 669, 672, 672, 688, 688, 828, 828, 866, 866, 906, 906, 935, 935, 977, 977]}, "(0, ζ, 0)": {"ζ = 0": [0, 0, 0, 50, 58, 62, 67, 79, 89, 95, 97, 100, 102, 111, 117, 118, 124, 150, 152, 182, 184, 186, 189, 194, 195, 198, 202, 210, 214, 219, 227, 243, 243, 245, 245, 249, 255, 262, 264, 277, 280, 281, 284, 286, 297, 297, 299, 300, 316, 318, 321, 338, 357, 365, 372, 376, 381, 407, 409, 409, 455, 479, 511, 521, 522, 577, 581, 607, 612, 667, 669, 708, 750, 763, 790, 820, 828, 863, 890, 911, 938, 941, 956, 985], "ζ = 1/2*": [29, 42, 60, 65, 72, 73, 81, 85, 89, 98, 105, 123, 126, 132, 145, 147, 149, 161, 168, 174, 181, 188, 190, 196, 201, 201, 207, 211, 214, 223, 231, 242, 244, 245, 248, 249, 256, 258, 274, 275, 277, 281, 283, 285, 294, 295, 308, 315, 319, 328, 345, 351, 353, 362, 371, 373, 377, 394, 402, 403, 451, 467, 511, 526, 550, 550, 563, 623, 625, 668, 669, 693, 753, 761, 799, 820, 828, 855, 893, 908, 943, 945, 961, 977], "ζ = 1": [58, 58, 66, 66, 73, 73, 90, 90, 102, 102, 128, 128, 140, 140, 146, 146, 157, 157, 173, 173, 191, 191, 198, 198, 216, 216, 229, 229, 230, 230, 234, 234, 239, 239, 250, 250, 258, 258, 276, 276, 282, 282, 300, 300, 305, 305, 310, 310, 328, 328, 337, 337, 360, 360, 361, 361, 387, 387, 402, 402, 453, 453, 521, 521, 522, 522, 632, 632, 643, 643, 669, 669, 758, 758, 818, 818, 834, 834, 901, 901, 948, 948, 968, 968]}, "(0, 0, ζ)": {"ζ = 0": [0, 0, 0, 50, 58, 62, 67, 88, 89, 95, 95, 100, 102, 111, 117, 118, 124, 147, 152, 182, 184, 186, 187, 189, 194, 195, 198, 202, 210, 214, 219, 236, 243, 243, 245, 245, 249, 255, 262, 277, 280, 280, 284, 288, 297, 297, 299, 300, 316, 318, 335, 357, 365, 366, 376, 381, 382, 400, 407, 409, 439, 455, 511, 521, 522, 526, 577, 581, 607, 614, 667, 669, 708, 763, 820, 828, 838, 863, 911, 938, 940, 956, 985, 1014], "ζ = 1/2*": [24, 24, 28, 51, 55, 69, 73, 80, 93, 94, 97, 98, 103, 108, 109, 112, 123, 163, 165, 174, 177, 181, 188, 189, 192, 196, 200, 206, 214, 219, 225, 231, 237, 241, 244, 247, 251, 255, 256, 272, 273, 278, 285, 285, 291, 297, 298, 307, 318, 322, 343, 361, 362, 363, 374, 380, 386, 400, 407, 409, 442, 453, 514, 521, 523, 525, 578, 580, 608, 613, 667, 669, 715, 751, 821, 826, 848, 872, 907, 921, 933, 959, 995, 1012], "ζ = 1": [42, 42, 44, 44, 60, 60, 63, 63, 91, 91, 100, 100, 112, 112, 114, 114, 142, 142, 164, 164, 178, 178, 189, 189, 192, 192, 208, 208, 223, 223, 229, 229, 243, 243, 246, 246, 253, 253, 260, 260, 267, 267, 278, 278, 298, 298, 300, 300, 337, 337, 343, 343, 365, 365, 375, 375, 395, 395, 408, 408, 448, 448, 519, 519, 524, 524, 579, 579, 611, 611, 668, 668, 731, 731, 823, 823, 872, 872, 895, 895, 949, 949, 1007, 1007]}}, "density_of_states": {"bin_width_cm-1": 100, "percent_of_modes": [11, 18, 25, 15, 5, 4, 7, 2, 6, 6, 0]}, "mean_frequency_cm-1": 367, "mean_frequency_by_element_cm-1": {"U": 128, "Ti": 295, "Nb": 268, "O": 417}, "debye_temperature_of_the_mean_frequency_K": 703, "widest_gap_cm-1": 27, "branch_groups": [{"branches": 74, "range_cm-1": [0, 763], "kinetic_energy_percent": {"O": 68, "Nb": 16}}, {"branches": 10, "range_cm-1": [790, 1014], "kinetic_energy_percent": {"O": 94}}], "zero_point_energy_meV_per_atom": 68.2, "vibrational_free_energy_meV_per_atom": {"50 K": 68, "100 K": 66, "200 K": 56, "298 K": 38, "600 K": -53, "1000 K": -228}, "vibrational_entropy_J_per_K_mol_atoms": {"50 K": 1.7, "100 K": 5.7, "200 K": 14.1, "298 K": 20.9, "600 K": 35.7, "1000 K": 47.8}, "isochoric_heat_capacity_J_per_K_mol_atoms": {"50 K": 3.3, "100 K": 8.7, "200 K": 15.4, "298 K": 18.9, "600 K": 22.9, "1000 K": 24.1}, "isochoric_specific_heat_at_298_K_J_per_g_K": 0.419, "mean_on_site_force_constant_N_per_m": {"U": 681, "Ti": 302, "Nb": 580, "O": 230}, "rms_displacement_along_one_axis_at_298_K_Å": {"U": 0.085, "Ti": 0.079, "Nb": 0.071, "O": 0.108}, "rms_displacement_along_one_axis_at_0_K_Å": {"U": 0.031, "Ti": 0.041, "Nb": 0.033, "O": 0.063}, "rms_displacement_by_axis_at_298_K_Å": {"U": {"a": 0.078, "b": 0.071, "c": 0.103}, "Ti": {"a": 0.07, "b": 0.067, "c": 0.097}, "Nb": {"a": 0.061, "b": 0.062, "c": 0.087}, "O": {"a": 0.1, "b": 0.102, "c": 0.12}}}, "ground_state": {"method": "r²SCAN", "program": "dft", "energy_above_hull_meV_per_atom": 0, "magnetic_order": "none"}, "notes_on_the_results": {"notes": ["The zone's boundary is listed only where a wave doubles the cell. The softest mode there has 59% of its kinetic energy on U, 26% on O and 12% on Nb, and moves the atoms mostly along c."]}, "run_times": {"this_property": ["r²SCAN single point (28 atoms, 4×4×4 k-mesh): 44 s on 4 vCPUs (AMD EPYC).", "r²SCAN single point, 104 runs: from 13 s (28 atoms, 4×4×4 k-mesh) to 56 s (56 atoms, 32 k-points) on 16 vCPUs, summing to 63 min.", "r²SCAN DFPT permittivity and Born charges with their ground state (28 atoms, 45 k-points, 384-point k-mesh for the field's response in a reduced basis): 13 min on 16 vCPUs (Intel Xeon).", "phonopy, phonon spectrum and thermal properties from given force constants (28 atoms): 9 s on 4 vCPUs (AMD EPYC).", "phonopy, phonon density of states from given force constants (28 atoms): 5 s on 4 vCPUs (AMD EPYC).", "phonopy, phonon dispersion from given force constants (28 atoms): 3 s on 4 vCPUs (AMD EPYC).", "Together these used 20 vCPU-hours."]}}